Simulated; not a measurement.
{"material": "amorphous Si₀.₈Ge₀.₂O₂ on 4H-SiC", "family": "amorphous insulators on GaN and silicon carbide", "design": {"channel": "4H-SiC", "host": "Si", "guest": "Ge", "share": 0.2, "nitrogen": 0}, "what": "one cell of amorphous Si₀.₈Ge₀.₂O₂", "formula": "Ge8O80Si32", "method": "Quenched from the melt with the learned potential PET-MAD, which also gave the vibrations, and relaxed with its cell in r²SCAN (our DFT code). The gap with vibrations is from one snapshot, so its difference from the gap at rest is noisy. A gap is at Γ. It passes over one filled level for every 20 anions, and up to as many empty ones that are spread over fewer than ten atoms. The optical permittivity is from r²SCAN in VASP.", "check_against_measurements": {"summary": "Barriers for holes were compared with 18 photoemission values from three groups, mostly of simple oxides on GaN. A change of insulator within one group's values was 0.63 eV off, against 1.03 eV for predicting no change, but among the metal oxides alone it was hardly better than predicting no change. Barriers for electrons failed the same check (1.6 eV off, no better than no change), and oxynitrides, the interface's own dipole and the other properties are unchecked.", "properties": {"barrier for holes": {"bar": "missed, with an error in a change of 0.63 eV, where 0.5 was allowed and predicting no change gives 1.03", "least_change_taken_as_resolved": "0.65 eV"}}, "failed": {"barrier for electrons": "an error in a change of 1.63 eV, against a bar of 0.50 and 1.60 for predicting no change"}}, "known_limit": "Against 12 measured cases on GaN and SiC, ten of this method's conduction edges were within about 0.8 eV, as often high as low. MgO's was about 3 eV too low, and that of an oxide of Al and Ti 1.5 eV too high. So a change in the barrier for electrons between insulators was no better than predicting none.", "caveats": ["By our own rule, a cell is partly crystallised if its cations' strongest Bragg peak is over half a perfect crystal's. Glassy ones have 0.15 to 0.4 of it, and some lie between.", "The hybrid's gaps of these glasses can miss those of real films by about 2 eV either way. Silica's is 9.9 eV against a measured 8.9 (Afanas'ev and Stesmans, 2000), and MgO's barriers on GaN are 2.3 eV for holes and 0.1 for electrons, against a measured 1.2 and 2.8 (Supardan and colleagues, 2019)."], "quench_ps": 13.8, "partly_crystallised": false, "density_g_cm3": 2.479, "optical_permittivity_zz": 2.188, "gap_ev": {"r2scan": 5.35, "hse06": 6.554, "dielectric_dependent_pbe0": 9.557, "dielectric_dependent_pbe0_with_vibrations": 9.017}, "cations": {"Ge": {"anions_around": 3.75, "median_bond_angstrom": 1.741}, "Si": {"anions_around": 4.031, "median_bond_angstrom": 1.615}}, "largest_force_left_ev_angstrom": 0.042, "structure_from_learned_potential": {"lattice_angstrom": [[12.275, 0.0, 0.0], [0.0, 12.275, 0.0], [0.0, 0.0, 12.275]], "sites_fractional": [["O", 0.679, 0.8579, 0.9006], ["Si", 0.1948, 0.7316, 0.5036], ["O", 0.4827, 0.5204, 0.9204], ["O", 0.6596, 0.6399, 0.8933], ["Si", 0.923, 0.9797, 0.9815], ["O", 0.9886, 0.816, 0.2216], ["Si", 0.8628, 0.4595, 0.7215], ["O", 0.9025, 0.8096, 0.395], ["O", 0.7732, 0.5001, 0.2238], ["Ge", 0.9479, 0.3758, 0.9462], ["O", 0.2876, 0.4414, 0.9156], ["O", 0.1692, 0.9928, 0.7158], ["O", 0.4502, 0.5654, 0.521], ["O", 0.6998, 0.0053, 0.4094], ["O", 0.5907, 0.0479, 0.979], ["O", 0.1535, 0.4025, 0.75], ["O", 0.036, 0.9568, 0.411], ["O", 0.1623, 0.8588, 0.29], ["Si", 0.8874, 0.5056, 0.1574], ["Si", 0.0659, 0.36, 0.6611], ["O", 0.9185, 0.8525, 0.0181], ["O", 0.7238, 0.1211, 0.5901], ["O", 0.3379, 0.9207, 0.0628], ["O", 0.3668, 0.6565, 0.7028], ["O", 0.4896, 0.3477, 0.4739], ["Si", 0.7495, 0.664, 0.631], ["Si", 0.3858, 0.474, 0.996], ["O", 0.9006, 0.4636, 0.8461], ["Si", 0.4948, 0.3208, 0.1686], ["Ge", 0.8905, 0.7702, 0.1333], ["O", 0.7489, 0.7876, 0.1499], ["Si", 0.383, 0.7534, 0.7895], ["O", 0.3538, 0.5716, 0.0783], ["Ge", 0.9079, 0.1783, 0.7759], ["Si", 0.6507, 0.5131, 0.1775], ["O", 0.9092, 0.629, 0.1139], ["O", 0.4965, 0.012, 0.1678], ["Si", 0.4541, 0.0245, 0.5289], ["O", 0.8857, 0.1153, 0.4441], ["Si", 0.6282, 0.8924, 0.4148], ["O", 0.2111, 0.0303, 0.9294], ["O", 0.613, 0.234, 0.7368], ["O", 0.3308, 0.9916, 0.566], ["Si", 0.6349, 0.7541, 0.8317], ["O", 0.6855, 0.7488, 0.7115], ["Si", 0.0338, 0.8343, 0.3501], ["O", 0.6547, 0.498, 0.0469], ["Si", 0.2837, 0.0401, 0.0377], ["O", 0.7923, 0.567, 0.7086], ["Si", 0.6529, 0.3593, 0.7317], ["Si", 0.5112, 0.1009, 0.07], ["O", 0.9209, 0.2424, 0.9105], ["O", 0.5308, 0.8085, 0.1088], ["O", 0.5191, 0.0679, 0.6359], ["O", 0.6068, 0.6337, 0.2095], ["Si", 0.1554, 0.2731, 0.4464], ["Si", 0.0904, 0.3811, 0.2174], ["O", 0.9676, 0.4476, 0.6441], ["O", 0.4585, 0.118, 0.435], ["O", 0.4245, 0.3712, 0.069], ["O", 0.1444, 0.5901, 0.8438], ["O", 0.017, 0.2458, 0.7044], ["Si", 0.271, 0.7894, 0.3041], ["O", 0.8429, 0.943, 0.5597], ["O", 0.257, 0.664, 0.2599], ["O", 0.3198, 0.725, 0.9015], ["O", 0.9848, 0.459, 0.2334], ["O", 0.5579, 0.2152, 0.1168], ["O", 0.1497, 0.6735, 0.0571], ["O", 0.5741, 0.4138, 0.2201], ["Si", 0.4371, 0.8943, 0.1486], ["Si", 0.2592, 0.9195, 0.6505], ["Si", 0.684, 0.9897, 0.9056], ["O", 0.125, 0.3514, 0.5458], ["O", 0.6821, 0.6041, 0.5367], ["O", 0.9902, 0.9949, 0.8654], ["O", 0.8598, 0.7281, 0.5928], ["O", 0.5769, 0.4262, 0.6484], ["O", 0.0852, 0.4121, 0.9566], ["O", 0.2993, 0.7699, 0.4318], ["Ge", 0.1816, 0.7026, 0.9214], ["Si", 0.6322, 0.1136, 0.6855], ["O", 0.1892, 0.8203, 0.6009], ["Si", 0.3424, 0.5747, 0.6027], ["Si", 0.8358, 0.8218, 0.5043], ["O", 0.9847, 0.0592, 0.0654], ["O", 0.1864, 0.4598, 0.1715], ["O", 0.0851, 0.7354, 0.4329], ["O", 0.3775, 0.8477, 0.2544], ["O", 0.5151, 0.9192, 0.4774], ["O", 0.2045, 0.0884, 0.1334], ["O", 0.6722, 0.0345, 0.7823], ["O", 0.6516, 0.4202, 0.8486], ["O", 0.7814, 0.3559, 0.697], ["O", 0.2265, 0.6109, 0.5511], ["O", 0.8763, 0.4181, 0.0594], ["O", 0.1254, 0.3314, 0.333], ["Si", 0.4758, 0.4408, 0.5659], ["Ge", 0.07, 0.1347, 0.1485], ["Ge", 0.1256, 0.9555, 0.8451], ["Si", 0.7883, 0.0479, 0.5005], ["O", 0.0942, 0.158, 0.4613], ["O", 0.3882, 0.1207, 0.0211], ["O", 0.1148, 0.8166, 0.8723], ["O", 0.8009, 0.023, 0.9567], ["O", 0.5063, 0.7714, 0.8225], ["O", 0.3409, 0.8683, 0.7409], ["O", 0.2837, 0.2523, 0.4526], ["Si", 0.0069, 0.0822, 0.3985], ["Ge", 0.4143, 0.2489, 0.405], ["O", 0.7038, 0.8077, 0.481], ["O", 0.4181, 0.2752, 0.2661], ["Ge", 0.2301, 0.5921, 0.1439], ["Si", 0.6265, 0.7637, 0.1916], ["Si", 0.1673, 0.4612, 0.8657], ["Si", 0.6142, 0.5208, 0.925], ["O", 0.0695, 0.2779, 0.1338], ["O", 0.008, 0.1171, 0.2722], ["O", 0.3584, 0.4444, 0.6357], ["O", 0.6042, 0.8364, 0.2993]]}, "structure_after_r2scan": {"lattice_angstrom": [[12.193, -0.033, -0.039], [-0.033, 11.964, -0.097], [-0.039, -0.097, 12.672]], "sites_fractional": [["O", 0.6563, 0.8595, 0.9184], ["Si", 0.1984, 0.729, 0.498], ["O", 0.4795, 0.4915, 0.92], ["O", 0.6483, 0.6351, 0.9073], ["Si", 0.9187, 0.9908, 0.9811], ["O", 0.9822, 0.8066, 0.2293], ["Si", 0.8626, 0.4583, 0.7098], ["O", 0.9021, 0.7995, 0.4028], ["O", 0.7791, 0.4945, 0.2114], ["Ge", 0.9351, 0.3812, 0.9251], ["O", 0.2836, 0.4129, 0.9218], ["O", 0.1664, 0.9855, 0.7233], ["O", 0.4587, 0.5615, 0.5323], ["O", 0.7013, 0.9875, 0.4201], ["O", 0.5828, 0.0613, 0.9655], ["O", 0.16, 0.4056, 0.7451], ["O", 0.0273, 0.9592, 0.4034], ["O", 0.1623, 0.8591, 0.2918], ["Si", 0.888, 0.5097, 0.1401], ["Si", 0.0723, 0.3602, 0.6581], ["O", 0.9159, 0.8671, 0.0317], ["O", 0.7171, 0.1164, 0.5903], ["O", 0.3364, 0.918, 0.0762], ["O", 0.3525, 0.642, 0.7059], ["O", 0.4929, 0.3378, 0.475], ["Si", 0.7687, 0.6857, 0.653], ["Si", 0.3801, 0.4595, 0.9978], ["O", 0.8938, 0.4804, 0.832], ["Si", 0.4939, 0.3177, 0.1734], ["Ge", 0.8847, 0.7773, 0.1354], ["O", 0.7452, 0.7997, 0.1647], ["Si", 0.3845, 0.7461, 0.7823], ["O", 0.3501, 0.5754, 0.0576], ["Ge", 0.9075, 0.1718, 0.7594], ["Si", 0.6537, 0.5036, 0.1724], ["O", 0.8962, 0.6368, 0.0964], ["O", 0.5088, 0.0188, 0.16], ["Si", 0.4464, 0.0187, 0.5347], ["O", 0.8757, 0.1198, 0.4349], ["Si", 0.6212, 0.8805, 0.4282], ["O", 0.2139, 0.0205, 0.9335], ["O", 0.6143, 0.2266, 0.7425], ["O", 0.3222, 0.9901, 0.57], ["Si", 0.634, 0.7504, 0.8455], ["O", 0.7239, 0.7541, 0.7518], ["Si", 0.036, 0.8314, 0.348], ["O", 0.6493, 0.4808, 0.0464], ["Si", 0.2793, 0.0365, 0.043], ["O", 0.7828, 0.5568, 0.671], ["Si", 0.6556, 0.3538, 0.7319], ["Si", 0.5103, 0.1064, 0.063], ["O", 0.895, 0.2492, 0.8841], ["O", 0.5243, 0.8061, 0.1334], ["O", 0.513, 0.0654, 0.6373], ["O", 0.6105, 0.6262, 0.2048], ["Si", 0.1516, 0.2845, 0.4389], ["Si", 0.0959, 0.3965, 0.2187], ["O", 0.9717, 0.4487, 0.641], ["O", 0.4519, 0.1071, 0.4395], ["O", 0.4119, 0.3714, 0.0878], ["O", 0.1548, 0.5816, 0.8614], ["O", 0.0204, 0.2452, 0.6992], ["Si", 0.2797, 0.8038, 0.3073], ["O", 0.8555, 0.9529, 0.5615], ["O", 0.2922, 0.6833, 0.2461], ["O", 0.3308, 0.7315, 0.8975], ["O", 0.9898, 0.4764, 0.2145], ["O", 0.5608, 0.2224, 0.1082], ["O", 0.1592, 0.6898, 0.0609], ["O", 0.5766, 0.4098, 0.225], ["Si", 0.4371, 0.9042, 0.1607], ["Si", 0.2545, 0.9145, 0.6536], ["Si", 0.676, 0.9927, 0.9028], ["O", 0.1314, 0.3532, 0.546], ["O", 0.6807, 0.6953, 0.548], ["O", 0.9894, 0.9916, 0.8708], ["O", 0.8796, 0.7424, 0.6097], ["O", 0.5786, 0.4182, 0.649], ["O", 0.0764, 0.3925, 0.9392], ["O", 0.3014, 0.7754, 0.4306], ["Ge", 0.1938, 0.7027, 0.9275], ["Si", 0.6291, 0.1054, 0.687], ["O", 0.186, 0.8139, 0.5981], ["Si", 0.3419, 0.5655, 0.6008], ["Si", 0.8593, 0.8275, 0.5151], ["O", 0.9742, 0.0873, 0.0543], ["O", 0.1971, 0.4745, 0.1802], ["O", 0.0879, 0.7317, 0.4281], ["O", 0.3807, 0.8848, 0.2735], ["O", 0.5116, 0.9069, 0.4917], ["O", 0.1954, 0.0826, 0.1332], ["O", 0.6674, 0.0197, 0.7772], ["O", 0.6597, 0.42, 0.8438], ["O", 0.7833, 0.3485, 0.6927], ["O", 0.2332, 0.6047, 0.5381], ["O", 0.8773, 0.4212, 0.0433], ["O", 0.1157, 0.3572, 0.3384], ["Si", 0.477, 0.4302, 0.5678], ["Ge", 0.0651, 0.1416, 0.1474], ["Ge", 0.1244, 0.9494, 0.8496], ["Si", 0.7879, 0.0509, 0.5018], ["O", 0.0848, 0.1684, 0.4444], ["O", 0.3824, 0.1218, 0.0268], ["O", 0.1161, 0.8066, 0.8696], ["O", 0.7953, 0.0262, 0.9486], ["O", 0.5151, 0.7545, 0.7925], ["O", 0.3448, 0.8626, 0.7327], ["O", 0.2794, 0.2558, 0.4331], ["Si", 0.9974, 0.0874, 0.386], ["Ge", 0.4143, 0.2411, 0.4027], ["O", 0.7106, 0.8063, 0.5092], ["O", 0.4281, 0.2589, 0.2684], ["Ge", 0.2421, 0.6059, 0.1416], ["Si", 0.6257, 0.7594, 0.2037], ["Si", 0.1695, 0.4477, 0.866], ["Si", 0.6101, 0.5078, 0.9287], ["O", 0.0817, 0.2864, 0.1423], ["O", 0.9946, 0.1142, 0.2619], ["O", 0.3556, 0.4307, 0.6262], ["O", 0.6075, 0.8085, 0.3238]]}, "run_times": ["r²SCAN and HSE06 on the channel's crystal in our DFT code (8 atoms): 8 s on 16 vCPUs (Intel Xeon).", "melt, quench and vibrations of the glass with PET-MAD, 6 runs (120 atoms): 2,476 to 2,564 s each on 4 vCPUs (AMD EPYC).", "r²SCAN relaxation of the glass in our DFT code, 5 runs (120 atoms): 98 to 581 s each on 16 vCPUs (AMD EPYC, Intel Xeon).", "levels of the glass in our DFT code, once with HSE06 and twice with dielectric-dependent PBE0, 5 runs (120 atoms): 268 to 457 s each on 16 vCPUs (AMD EPYC, Intel Xeon).", "r²SCAN relaxation of the glass in our DFT code, with no result: 325 s on 16 vCPUs (AMD EPYC).", "melt and quench of the insulator on the channel with PET-MAD, 10 runs (285 atoms): 797 to 1,622 s each on 16 vCPUs (AMD EPYC, Intel Xeon).", "r²SCAN relaxation of the stack in our DFT code, 10 runs (381 atoms): 174 to 792 s each on 16 vCPUs (AMD EPYC, Intel Xeon)."]}